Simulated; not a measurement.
{"material": "amorphous In₇₃Si₁₄W₁₃ oxide", "nominal_atomic_percent": {"In": 26.4, "O": 63.83, "Si": 5.06, "W": 4.7}, "how_its_cells_were_made": "The learned potential PET-MAD-S 1.6 cooled 6 melts of about 99 atoms (starting temperature 2800 to 3500 K) at 62 to 76 K/ps, with its pressure corrected to DFT's, to 45% of their starting temperature, and then to 300 K in a few ps. VASP, in r²SCAN+rVV10 without spin, then relaxed each glass's atoms and volume at 0 K. Springs kept the hot anions from pairing. So fast a quench leaves more disorder than a real glass has, and the composition may really crystallise or unmix.", "cell": "Number 6 of 6. One cell's values scatter about the glass's.", "atoms_in_the_cell": {"In": 26, "O": 64, "Si": 5, "W": 5}, "structure": {"method": "A learned potential's quench, last relaxed in r²SCAN+rVV10 by our DFT code.", "cubic_cell_side_angstrom": 10.911, "positions_angstrom": {"In": [[1.85, 9.84, 2.25], [5.24, 0.77, 6.13], [1.24, 5.05, 9.66], [4.88, 4.39, 1.24], [9.74, 5.51, 7.61], [1.56, 4.04, 2.12], [8.28, 10.08, 4.04], [4.96, 6.16, 6.79], [9.29, 9.84, 0.86], [7.03, 2.25, 4.09], [10.81, 1.16, 3.4], [4.27, 9.12, 8.02], [0.08, 7.55, 4.52], [7.1, 2.1, 0.14], [2.78, 6.56, 3.55], [1.79, 1.33, 7.91], [5.71, 10.81, 2.25], [7.55, 7.75, 9.15], [7.98, 7.34, 5.78], [9.81, 4.9, 3.58], [7.22, 3.53, 7.8], [2.05, 10.06, 5.52], [6.57, 7.63, 1.82], [10.22, 9.41, 7.41], [9.36, 1.55, 6.55], [3.91, 3.61, 8.67]], "O": [[5.11, 8.85, 2.92], [6.45, 0.24, 4.22], [9.27, 3.47, 7.26], [7.88, 4.11, 3.85], [1.85, 8.55, 3.91], [3.01, 5.51, 1.68], [6.97, 2.14, 6.22], [6.67, 5.61, 5.6], [9.71, 8.23, 10.53], [1.41, 7.13, 10.53], [7.48, 9.53, 1.95], [9.45, 8.83, 5.23], [8.98, 0.98, 0.54], [0.68, 9.52, 0.63], [5.94, 7.75, 7.78], [9.02, 1.25, 4.5], [2.75, 0.96, 9.98], [0.64, 3.61, 0.26], [5.1, 6.6, 0.74], [4.53, 2.19, 4.64], [7.53, 6.64, 3.37], [9.25, 5.26, 1.51], [0.56, 1.21, 1.28], [0.93, 8.36, 6.43], [7.28, 1.6, 9.01], [1.65, 2.39, 5.83], [3.22, 7.32, 7.41], [5.81, 10.62, 7.85], [8.48, 10.75, 7.46], [10.11, 5.49, 9.85], [6.9, 4.26, 0.37], [4.83, 2.88, 10.49], [5.54, 4.63, 8.13], [2.69, 4.14, 3.93], [4.48, 7.17, 4.79], [3.21, 2.75, 1.46], [5.44, 4.88, 3.2], [3.57, 4.6, 6.41], [2.82, 10.47, 7.4], [8.98, 7.62, 7.63], [0.54, 6.09, 3.0], [3.3, 5.48, 10.0], [7.61, 6.84, 0.11], [5.48, 0.51, 0.13], [3.57, 0.08, 1.71], [1.9, 3.33, 8.64], [7.53, 9.81, 9.72], [6.36, 1.98, 2.11], [1.71, 0.33, 3.85], [9.02, 3.24, 10.56], [4.28, 9.79, 5.36], [0.02, 1.38, 9.36], [6.68, 8.73, 5.04], [0.2, 0.33, 6.68], [1.75, 6.25, 5.38], [9.65, 6.01, 5.42], [3.9, 8.44, 10.0], [3.89, 2.07, 7.16], [2.92, 8.04, 1.6], [10.02, 10.16, 2.82], [0.85, 6.06, 7.81], [10.85, 3.2, 3.1], [0.65, 9.15, 8.93], [7.92, 5.38, 8.81]], "Si": [[5.13, 8.65, 4.55], [0.41, 8.46, 10.33], [7.26, 0.01, 8.57], [1.76, 6.97, 6.81], [6.77, 5.32, 3.97]], "W": [[3.17, 3.19, 5.37], [10.51, 2.05, 0.01], [8.52, 5.17, 10.82], [3.38, 7.1, 0.14], [3.81, 1.37, 0.38]]}}, "density": {"method": "The volume that VASP's r²SCAN+rVV10 gave after the learned potential's quench.", "known_error": "It was 4% from the measured density (root mean square) in 45 oxide glasses and dense films.", "g_per_cm3": 6.48}, "thermal_conductivity": {"method": "Calculated by the harmonic theory of Allen and Feldman, in r²SCAN+rVV10 without spin, by our plane-wave PAW DFT code. That relaxed the cell's atoms again at its volume, to 0.003 eV/Å, and found its force constants by perturbation theory, at 500 eV and Γ. They were interpolated to 4×4×4 wavevectors, with the long-ranged forces of the Born charges. A mode's diffusivity sums its couplings to the others by the heat flux, and we gave that sum's delta function a Gaussian's standard deviation of 1.1 meV, which is four spacings of the lower half of the modes. The modes have Bose–Einstein statistics, and the structure is frozen at every temperature. Anharmonicity, the long free paths of sound waves, any electrons' heat and a film's interfaces are left out.", "known_error": "It usually reads low, and it failed its check on films. For about 55 bulk oxide glasses at room temperature, it gave a median 0.8 of the measured value, and 0.65 to 1.1 for eight in ten. About a quarter of those were measured as diffusivities, which we multiplied by our own heat capacities. For 19 oxide and nitride films the median was 0.8 too, but that range was 0.5 to 1.6, and it predicted the changes between one laboratory's films no better than assuming none. In–Zn and In–Ga–Zn oxides read 0.45 to 0.75, and no oxide of Hf or Zr could be checked. Other temperatures are nearly unchecked, and the cold values can be much lower still, as Si₃N₄'s was at 100 K.", "at_300_k_w_per_m_k": 0.677, "along_x_y_and_z_at_300_k_w_per_m_k": [0.688, 0.709, 0.636], "by_temperature_w_per_m_k": {"100 K": 0.391, "150 K": 0.508, "200 K": 0.586, "250 K": 0.64, "300 K": 0.677, "400 K": 0.724, "500 K": 0.751, "600 K": 0.767}}, "dielectric_response": {"method": "Perturbation theory in r²SCAN+rVV10 by our DFT code, on a shifted 2×2×2 mesh, with the ions' part from the harmonic modes at Γ. One soft mode can dominate that part in a cell.", "known_error": "These weren't themselves checked against measurements. In 356 oxide cells both constants were a median 2% above those of a method in VASP, whose static constant erred by about 25% against measured oxides. That one was 1.6 to 1.8 times too high for five of nine films with much La or Zr, and only 0.4 to 0.6 of the four highest measured constants, those of Nb₂O₅, SrTa₂O₆, LaLuO₃ and a bismuth borate.", "electronic_dielectric_constant": 4.07, "static_dielectric_constant": 14.9, "mean_born_charges_e": {"In": 3.4, "O": -2.08, "Si": 3.29, "W": 5.67}}, "run_times": ["r²SCAN+rVV10 relaxation, perturbation theory with a field and Allen–Feldman sums in our DFT code (100 atoms): 795 s on 16 vCPUs (AMD EPYC)."]}